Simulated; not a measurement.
{"formula": "SnF2", "space_group": "P4_12_12", "property": "lattice thermal conductivity", "of": {"temperature_K": 300}, "method": {"name": "the phonons' Boltzmann equation by relaxation times, with three-phonon and isotope scattering, and wave-like tunnelling between branches, on forces from r²SCAN", "program": "The DFT code and phono3py 4.13, with our own scripts for the force constants", "known_error": "In our tests near 300 K, some in PBEsol, crystals that were too anharmonic for this method or had imaginary modes came out at 0.3 to 4 times the measured value."}, "notes": ["Wavevectors q are in the reciprocal axes of the conventional cell.", "The values leave out spin–orbit coupling.", "The remaining notes are on the crystal's structure and ground state.", "A real form can lie above another if it is made at high pressure or temperature. DFT can also misrank two forms, as r²SCAN puts rutile above anatase, and hcp Co above bcc.", "The gap of a halide in r²SCAN is typically 25 to 35% too narrow, by our tests."], "caution": "Some of these results are doubtful; see the notes after them.", "values": {"conductivity_W_per_m_K": null}, "structure": {"cell": {"a": 5.056, "c": 8.594}, "sites": [["Sn", "4a", 0.0024, 0.0024, 0], ["F", "8b", 0.1349, 0.2789, 0.6569]], "relaxed_in": "r²SCAN", "starting_structure": "a calculated one from the Materials Project"}, "ground_state": {"method": "r²SCAN", "program": "dft", "energy_above_hull_meV_per_atom": 8, "magnetic_order": "none"}, "notes_on_the_results": {"notes": ["The conductivity isn't settled, since the fitted force constants give imaginary phonons, among them one of 17i cm⁻¹ at q = (0, 0, 1/3) (in the Brillouin zone of P4_12_12), with 67% of its kinetic energy on F and 33% on Sn, so the crystal may be unstable at 0 K in this method, though the error from the fit or the k-points can be as large in a soft mode.", "With the imaginary modes simply left out, phono3py gives 0.62 W/(m K) at 300 K, as a mean over directions, with principal values from 0.53 to 0.67. That is by relaxation times and tunnelling, and without four-phonon scattering. It may be far off, and counts as no value. In our test in DFT, five real crystals with modes of up to 110i cm⁻¹ came out at 0.3 to 1.9 times their measured conductivities.", "Its harmonic spectrum, by frozen waves, leaves it unsettled whether any mode is imaginary. The lowest came out at 12i cm⁻¹ at q = (0, 0, 1/3).", "The remaining notes are on the crystal's structure and ground state.", "The crystal lies 8 meV per atom above another structure of this formula, one from our own calculations in space group Pbcn."]}, "run_times": {"this_property": ["Drawing of randomly displaced supercells: 2 s on 4 vCPUs (Intel Xeon).", "r²SCAN single point, 48 runs: from 17 s (36 atoms, 6 k-points) to 31 s (48 atoms, 6 k-points) on 4 vCPUs (AMD EPYC), summing to 19 min.", "r²SCAN single point, 74 runs: from 8 s (60 atoms, 4 k-points) to 26 s (60 atoms, 2×2×2 k-mesh) on 16 vCPUs, summing to 16 min.", "r²SCAN DFPT permittivity and Born charges with their ground state (12 atoms, 75 k-points, further k-points of its own for the field's response): 12 s on 16 vCPUs (AMD EPYC).", "phono3py, harmonic phonons, after a fit of force constants to given forces (12 atoms, 847 q-points): 60 s on 16 vCPUs (AMD EPYC).", "phono3py, phonon Boltzmann transport by relaxation times with three-phonon scattering, after a fit of force constants to given forces (12 atoms, 847 q-points): 2.2 min on 16 vCPUs (AMD EPYC).", "Together these used 6.4 vCPU-hours."]}}